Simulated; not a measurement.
{"material": "TiGe₂ on ZnSe(001)", "family": "semiconductors under one contact", "design": {"semiconductor": "ZnSe", "face": "(001)", "contact": "TiGe2"}, "name": "TiGe₂ on ZnSe(001)", "semiconductor": "ZnSe", "semiconductor_face": "(001)", "contact": "TiGe2", "contact_structure": "C54", "contact_space_group": "Fddd", "spin": "none, so any magnetic order is left out", "terminating_element": null, "segregated_element": null, "method": "Periodic cells of alternating semiconductor and contact, each with two interfaces and its own orientation of the contact, which takes the strain. The learned potential PET-MAD chose each cell's endings and arrangement. Our DFT code then relaxed all but the semiconductor's middle in r²SCAN (PAW, 480 eV). A barrier joins r²SCAN's Fermi level to the bulk's HSE06 band edges through the electrostatic potential in that middle, with spin–orbit coupling in the valence edge. It and the interface energy are means of the cell's two interfaces. The interface energy is against the bulk semiconductor and the strained contact, whose strain energy is the learned potential's, at the chemical potentials given, which are in the middle of any range that is left free, and against the pure element for any added atoms. That with no reservoir has each cell at the potentials that favour it least, of those that the two crystals allow. A relaxation has settled once its forces are under 0.12 eV/Å and the next step promises under 0.03 eV, or once they are under 0.35 eV/Å and two steps have gained under 0.03 eV.", "check_against_measurements": {"summary": "The calculated electron barriers were compared with 84 published values, for cleanly laid metals and a few silicides on 16 semiconductors, and their difference between two semiconductors under one contact was 0.42 eV off (root mean square), or 0.38 eV without two partly finished cases. Diamond, SiC, GaN and ZnO were then set aside, as their barriers had been 0.6 to 1.2 eV off in separate checks of changing the contact, and on the other eleven it was 0.30 eV off, against 0.58 eV for predicting none, with barriers that were 0.16 eV too low on average, and nearly 0.4 eV on ZnS, ZnTe and CdTe. The difference between two contacts on one III–V crystal was worse than predicting none, and so was that between two nitrides or other such compounds on Si or Ge. On Ge, counting a later comparison, six of the seven contacts that were calculated under 0.35 eV measure 0.49 to 0.60. The ordered alloys, InAs, GaSb, AlSb, AlP, BP, BAs, BeTe, CdSe, the polar faces of CdS, compound contacts on any of these but Si and Ge, hole barriers, interface energies and the effect of changing the face are unchecked.", "properties": {"electron barrier": {"bar": "missed, with an error in a change of 0.42 eV, against a bar of 0.40 and 1.50 for predicting no change, once two partly finished cases are counted", "least_change_taken_as_resolved": "0.45 eV"}}, "failed": {"a barrier's change between two contacts on one III–V crystal": "an error in a change of 0.22 eV, against a bar of 0.40 and 0.17 for predicting no change", "a barrier's change between two nitrides or other such compounds on Si or Ge": "an error in a change of 0.36 eV, against a bar of 0.40 and 0.26 for predicting no change"}}, "notes": ["with one cell, the barrier is that of the arrangement found, and another search could give a different one", "every interface is clean and at 0 K; the search lets the outer 3 to 4 Å of each crystal mix, which for a reactive metal can take up most or all of the contact, as that may be only 11 Å thick", "the search is short and can miss the lowest arrangement, and the barriers have no image lowering or band bending", "the k-mesh is shifted to leave out the zone's centre, so states at a band's very edge aren't sampled; a negative barrier means that the Fermi level lies in the band, and its size is rough", "VASP supplied the band edges' small steps from the k-mesh to the true extrema, and the spin–orbit shift"], "caution": "Some of these results are doubtful; see the notes after them.", "electron_barrier_eV": 0.63, "hole_barrier_eV": 1.66, "hse06_band_gap_eV": 2.29, "interface_energy_J_per_m2": 0.61, "interface_energy_with_no_reservoir_J_per_m2": 1.36, "values_are": "means over the cells", "cells_without_a_result": 0, "barrier_standard_error_eV": 0.14, "barrier_standard_error_is": "from the 0.14 eV by which such a contact's cells usually scatter", "chemical_potentials_against_the_elements_eV": {"Zn": -0.85, "Se": -0.85, "Ti": -0.6, "Ge": -0.3}, "cells": [{"contact_face": "(111)", "contact_strains_percent": [1.0, -2.2], "area_angstrom2": 96.3, "formula": "Ge51Se54Ti32Zn48", "electron_barrier_eV": 0.63, "hole_barrier_eV": 1.66, "interface_energy_J_per_m2": 0.61, "k_mesh": [4, 2, 1], "largest_force_eV_per_angstrom": 0.087, "relaxation_settled": true, "thickest_mixed_layer_angstrom": 0.0, "contact_atoms": 83, "contact_atoms_over_3.6_angstrom_from_the_semiconductors": 58, "structure_from_the_learned_potential": {"lattice_angstrom": [[8.015, 0.0, 0.0], [0.0, 12.022, 0.0], [-0.276, 5.913, 38.531]], "species": ["Ge", "Ge", "Ge", "Ge", "Ge", "Ge", "Ge", "Ge", "Ge", "Ge", "Ge", "Ge", "Ti", "Ti", "Ti", "Ti", "Ti", "Ti", "Ti", "Ti", "Ge", "Se", "Se", "Se", "Se", "Se", "Se", "Zn", "Zn", "Zn", "Zn", "Zn", "Zn", "Se", "Se", "Se", "Se", "Se", "Se", "Zn", "Zn", "Zn", "Zn", "Zn", "Zn", "Se", "Se", "Se", "Se", "Se", "Se", "Zn", "Zn", "Zn", "Zn", "Zn", "Zn", "Se", "Se", "Se", "Se", "Se", "Se", "Zn", "Zn", "Zn", "Zn", "Zn", "Zn", "Se", "Se", "Se", "Se", "Se", "Se", "Zn", "Zn", "Zn", "Zn", "Zn", "Zn", "Se", "Se", "Se", "Se", "Se", "Se", "Zn", "Zn", "Zn", "Zn", "Zn", "Zn", "Se", "Se", "Se", "Se", "Se", "Se", "Zn", "Zn", "Zn", "Zn", "Zn", "Zn", "Se", "Se", "Se", "Se", "Se", "Se", "Zn", "Zn", "Zn", "Zn", "Zn", "Zn", "Se", "Se", "Se", "Se", "Se", "Se", "Ge", "Ge", "Ti", "Ti", "Ti", "Ti", "Ti", "Ti", "Ti", "Ti", "Ge", "Ge", "Ge", "Ge", "Ge", "Ge", "Ge", "Ge", "Ge", "Ge", "Ge", "Ge", "Ge", "Ge", "Ge", "Ge", "Ti", "Ti", "Ti", "Ti", "Ti", "Ti", "Ti", "Ti", "Ge", "Ge", "Ge", "Ge", "Ge", "Ge", "Ge", "Ge", "Ge", "Ge", "Ge", "Ge", "Ge", "Ge", "Ge", "Ge", "Ti", "Ti", "Ti", "Ti", "Ti", "Ti", "Ti", "Ti", "Ge", "Ge", "Ge", "Ge"], "cartesian_positions_angstrom": [[3.843, 7.538, -15.539], [7.886, 10.641, -15.472], [7.922, 4.535, -15.392], [3.873, 1.57, -15.3], [6.286, 8.522, -15.282], [2.256, 11.322, -14.888], [2.297, 5.35, -14.912], [6.289, 2.318, -14.778], [5.596, 5.549, -14.102], [5.598, 11.672, -13.997], [1.607, 2.608, -13.938], [1.549, 8.653, -13.963], [4.036, 9.555, -13.913], [7.908, 6.687, -13.894], [0.036, 0.549, -13.611], [3.991, 3.622, -13.547], [7.152, 9.598, -13.145], [3.231, 6.766, -13.068], [7.351, 3.715, -12.932], [3.277, 0.432, -12.905], [5.585, 7.743, -12.773], [0.11, 5.712, -11.498], [3.888, 10.413, -11.428], [4.092, 2.122, -11.329], [7.969, 1.954, -11.281], [0.143, 10.695, -11.283], [3.998, 5.364, -11.213], [5.994, 10.198, -10.071], [6.118, 5.94, -9.977], [2.031, 2.021, -9.892], [1.986, 5.84, -9.889], [2.061, 10.073, -9.856], [6.033, 1.993, -9.787], [6.015, 8.062, -8.724], [1.997, 7.97, -8.635], [6.046, 4.019, -8.441], [5.987, 12.02, -8.434], [2.029, 0.038, -8.439], [1.979, 3.943, -8.4], [4.033, 8.015, -7.193], [7.988, 8.022, -7.185], [0.006, -0.008, -7.057], [4.026, 4.023, -7.046], [4.003, 0.005, -7.009], [8.003, 3.996, -6.989], [4.013, 2.022, -5.644], [4.011, 6.054, -5.703], [4.008, 9.975, -5.697], [-0.004, 1.981, -5.638], [-0.005, 6.056, -5.694], [-0.001, 9.983, -5.703], [6.011, 10.018, -4.25], [6.011, 2.004, -4.25], [6.011, 6.011, -4.25], [2.004, 10.018, -4.25], [2.004, 2.004, -4.25], [2.004, 6.011, -4.25], [6.011, 12.022, -2.834], [6.011, 4.007, -2.834], [6.011, 8.014, -2.834], [2.004, 12.022, -2.834], [2.004, 4.007, -2.834], [2.004, 8.014, -2.834], [0.0, 8.014, -1.417], [0.0, 0.0, -1.417], [0.0, 4.007, -1.417], [4.007, 8.014, -1.417], [4.007, 0.0, -1.417], [4.007, 4.007, -1.417], [0.0, 10.018, 0.0], [0.0, 2.004, 0.0], [0.0, 6.011, 0.0], [4.007, 10.018, 0.0], [4.007, 2.004, 0.0], [4.007, 6.011, 0.0], [2.004, 6.011, 1.417], [2.004, 10.018, 1.417], [2.004, 2.004, 1.417], [6.011, 6.011, 1.417], [6.011, 10.018, 1.417], [6.011, 2.004, 1.417], [2.004, 8.014, 2.834], [2.004, 12.022, 2.834], [2.004, 4.007, 2.834], [6.011, 8.014, 2.834], [6.011, 12.022, 2.834], [6.011, 4.007, 2.834], [4.007, 4.007, 4.25], [4.007, 8.014, 4.25], [4.007, 0.0, 4.25], [0.0, 4.007, 4.25], [0.0, 8.014, 4.25], [0.0, 0.0, 4.25], [4.014, 6.014, 5.685], [3.988, 10.043, 5.682], [4.014, 1.988, 5.673], [0.01, 5.987, 5.671], [-0.02, 10.033, 5.685], [-0.005, 2.001, 5.679], [2.007, 1.942, 7.059], [6.032, 5.97, 7.076], [1.988, 10.072, 7.086], [6.01, 2.006, 7.084], [2.002, 6.006, 7.081], [5.983, 10.054, 7.087], [6.032, 8.012, 8.435], [1.946, 8.053, 8.458], [2.124, 3.934, 8.465], [5.981, 3.97, 8.554], [6.011, 0.045, 8.579], [1.918, 0.026, 8.608], [0.096, 3.99, 9.739], [3.997, 7.763, 9.74], [7.965, 8.402, 9.897], [3.981, 0.063, 9.923], [3.997, 3.873, 10.054], [7.935, 0.176, 10.099], [0.229, 6.183, 10.862], [4.125, 9.85, 10.976], [3.779, 5.895, 11.407], [7.86, 2.314, 11.522], [7.79, 10.208, 11.667], [3.751, 1.677, 11.778], [7.074, 5.313, 12.816], [3.043, 8.437, 12.868], [1.42, 0.542, 13.02], [1.618, 6.27, 13.027], [5.528, 9.485, 13.041], [5.58, 3.226, 13.074], [4.674, 6.408, 13.878], [0.595, 3.422, 13.987], [0.734, 9.404, 13.976], [4.664, 0.472, 13.998], [7.056, 7.494, 14.015], [3.036, 10.593, 14.085], [3.102, 4.29, 14.118], [7.091, 1.282, 14.239], [2.306, 1.637, 15.08], [6.381, 10.639, 15.092], [2.318, 7.429, 15.288], [6.289, 4.424, 15.301], [0.787, 11.473, 15.516], [4.8, 8.441, 15.557], [4.72, 2.414, 15.6], [0.738, 5.392, 15.623], [3.854, 5.379, 16.458], [7.861, 2.372, 16.534], [3.885, 11.386, 16.511], [7.878, 8.397, 16.488], [2.212, 3.44, 16.919], [6.206, 0.437, 16.922], [2.209, 9.47, 16.874], [6.23, 6.457, 16.885], [5.44, 9.456, 17.836], [1.437, 6.462, 17.854], [5.436, 3.451, 17.867], [1.424, 0.441, 17.842], [3.81, 7.477, 18.17], [7.812, 4.474, 18.204], [3.788, 1.458, 18.147], [7.805, 10.482, 18.137], [2.98, 4.504, 19.151], [6.985, 1.463, 19.163], [2.963, 10.479, 19.123], [6.99, 7.5, 19.14], [5.411, 5.44, 19.516], [1.397, 2.42, 19.507], [5.4, 11.416, 19.505], [1.405, 8.415, 19.531], [4.584, 2.444, 20.467], [0.594, 11.438, 20.519], [4.608, 8.427, 20.553], [0.598, 5.465, 20.546], [2.951, 0.443, 20.744], [6.97, 9.463, 20.827], [2.956, 6.479, 20.845], [6.96, 3.48, 20.768], [6.18, 6.503, 21.767], [2.169, 3.467, 21.736], [6.198, 0.383, 21.742], [2.172, 9.439, 21.78], [4.513, 4.58, 22.162], [0.526, 1.529, 22.152], [4.472, 10.53, 22.106], [0.495, 7.55, 22.24]]}, "structure_relaxed_in_r2scan": {"lattice_angstrom": [[8.015, 0.0, 0.0], [0.0, 12.022, 0.0], [-0.198, 5.993, 38.532]], "species": ["Ge", "Ge", "Ge", "Ge", "Ge", "Ge", "Ge", "Ge", "Ge", "Ge", "Ge", "Ge", "Ti", "Ti", "Ti", "Ti", "Ti", "Ti", "Ti", "Ti", "Ge", "Se", "Se", "Se", "Se", "Se", "Se", "Zn", "Zn", "Zn", "Zn", "Zn", "Zn", "Se", "Se", "Se", "Se", "Se", "Se", "Zn", "Zn", "Zn", "Zn", "Zn", "Zn", "Se", "Se", "Se", "Se", "Se", "Se", "Zn", "Zn", "Zn", "Zn", "Zn", "Zn", "Se", "Se", "Se", "Se", "Se", "Se", "Zn", "Zn", "Zn", "Zn", "Zn", "Zn", "Se", "Se", "Se", "Se", "Se", "Se", "Zn", "Zn", "Zn", "Zn", "Zn", "Zn", "Se", "Se", "Se", "Se", "Se", "Se", "Zn", "Zn", "Zn", "Zn", "Zn", "Zn", "Se", "Se", "Se", "Se", "Se", "Se", "Zn", "Zn", "Zn", "Zn", "Zn", "Zn", "Se", "Se", "Se", "Se", "Se", "Se", "Zn", "Zn", "Zn", "Zn", "Zn", "Zn", "Se", "Se", "Se", "Se", "Se", "Se", "Ge", "Ge", "Ti", "Ti", "Ti", "Ti", "Ti", "Ti", "Ti", "Ti", "Ge", "Ge", "Ge", "Ge", "Ge", "Ge", "Ge", "Ge", "Ge", "Ge", "Ge", "Ge", "Ge", "Ge", "Ge", "Ge", "Ti", "Ti", "Ti", "Ti", "Ti", "Ti", "Ti", "Ti", "Ge", "Ge", "Ge", "Ge", "Ge", "Ge", "Ge", "Ge", "Ge", "Ge", "Ge", "Ge", "Ge", "Ge", "Ge", "Ge", "Ti", "Ti", "Ti", "Ti", "Ti", "Ti", "Ti", "Ti", "Ge", "Ge", "Ge", "Ge"], "cartesian_positions_angstrom": [[3.878, 7.509, -15.545], [7.961, 10.592, -15.5], [7.951, 4.501, -15.443], [3.932, 1.507, -15.36], [6.311, 8.493, -15.295], [2.278, 11.321, -14.882], [2.298, 5.324, -14.944], [6.325, 2.33, -14.816], [5.598, 5.528, -14.111], [5.615, 11.635, -14.044], [1.613, 2.599, -14.017], [1.566, 8.619, -13.94], [4.041, 9.53, -13.9], [7.899, 6.664, -13.91], [0.027, 0.533, -13.613], [3.98, 3.6, -13.618], [7.224, 9.577, -13.181], [3.23, 6.716, -13.101], [7.449, 3.697, -12.974], [3.401, 0.437, -12.955], [5.594, 7.768, -12.814], [0.109, 5.696, -11.459], [3.838, 10.422, -11.396], [4.073, 2.154, -11.304], [7.976, 1.949, -11.274], [0.056, 10.656, -11.218], [4.014, 5.483, -11.15], [5.932, 10.175, -10.093], [6.142, 5.952, -9.972], [2.023, 2.019, -9.916], [1.986, 5.88, -9.873], [2.012, 10.083, -9.867], [6.026, 1.99, -9.81], [6.006, 8.066, -8.689], [1.98, 7.994, -8.594], [6.049, 4.018, -8.433], [5.964, 12.017, -8.429], [2.013, 0.049, -8.422], [1.977, 3.951, -8.398], [4.026, 8.014, -7.192], [7.974, 8.033, -7.175], [-0.014, -0.003, -7.07], [4.024, 4.025, -7.06], [3.991, 0.011, -7.01], [8.004, 3.997, -6.993], [4.01, 2.027, -5.631], [4.01, 6.051, -5.685], [4.006, 9.979, -5.679], [-0.005, 1.983, -5.625], [-0.005, 6.056, -5.676], [-0.004, 9.996, -5.682], [6.011, 10.018, -4.25], [6.011, 2.004, -4.25], [6.011, 6.011, -4.25], [2.004, 10.018, -4.25], [2.004, 2.004, -4.25], [2.004, 6.011, -4.25], [6.011, 12.022, -2.834], [6.011, 4.007, -2.834], [6.011, 8.014, -2.834], [2.004, 12.022, -2.834], [2.004, 4.007, -2.834], [2.004, 8.014, -2.834], [0.0, 8.014, -1.417], [0.0, 0.0, -1.417], [0.0, 4.007, -1.417], [4.007, 8.014, -1.417], [4.007, 0.0, -1.417], [4.007, 4.007, -1.417], [0.0, 10.018, 0.0], [0.0, 2.004, 0.0], [0.0, 6.011, 0.0], [4.007, 10.018, 0.0], [4.007, 2.004, 0.0], [4.007, 6.011, 0.0], [2.004, 6.011, 1.417], [2.004, 10.018, 1.417], [2.004, 2.004, 1.417], [6.011, 6.011, 1.417], [6.011, 10.018, 1.417], [6.011, 2.004, 1.417], [2.004, 8.014, 2.834], [2.004, 12.022, 2.834], [2.004, 4.007, 2.834], [6.011, 8.014, 2.834], [6.011, 12.022, 2.834], [6.011, 4.007, 2.834], [4.007, 4.007, 4.25], [4.007, 8.014, 4.25], [4.007, 0.0, 4.25], [0.0, 4.007, 4.25], [0.0, 8.014, 4.25], [0.0, 0.0, 4.25], [4.012, 6.013, 5.674], [3.987, 10.042, 5.669], [4.01, 1.988, 5.659], [0.005, 5.987, 5.664], [-0.018, 10.032, 5.672], [-0.01, 2.001, 5.665], [2.001, 1.934, 7.064], [6.028, 5.964, 7.091], [1.991, 10.072, 7.097], [6.004, 2.013, 7.089], [1.998, 6.006, 7.09], [5.981, 10.053, 7.09], [6.038, 8.012, 8.421], [1.948, 8.05, 8.448], [2.12, 3.932, 8.448], [5.951, 3.967, 8.554], [6.016, 0.042, 8.552], [1.912, 0.021, 8.597], [0.089, 3.974, 9.735], [4.004, 7.752, 9.754], [7.972, 8.391, 9.926], [3.992, 0.042, 9.927], [3.959, 3.839, 10.105], [7.916, 0.189, 10.123], [0.182, 6.154, 10.855], [4.095, 9.846, 10.968], [3.777, 5.891, 11.397], [7.84, 2.306, 11.496], [7.766, 10.216, 11.661], [3.71, 1.662, 11.754], [7.048, 5.29, 12.823], [3.008, 8.42, 12.872], [1.37, 0.5, 13.021], [1.586, 6.249, 13.037], [5.482, 9.451, 13.047], [5.537, 3.25, 13.086], [4.651, 6.402, 13.904], [0.587, 3.41, 13.996], [0.707, 9.391, 13.996], [4.656, 0.464, 14.01], [7.045, 7.47, 14.014], [3.024, 10.574, 14.085], [3.076, 4.266, 14.078], [7.073, 1.273, 14.212], [2.284, 1.583, 15.098], [6.348, 10.581, 15.116], [2.279, 7.412, 15.293], [6.239, 4.429, 15.295], [0.74, 11.465, 15.517], [4.734, 8.449, 15.562], [4.692, 2.411, 15.596], [0.707, 5.386, 15.626], [3.816, 5.4, 16.451], [7.849, 2.388, 16.498], [3.87, 11.385, 16.488], [7.843, 8.411, 16.467], [2.223, 3.429, 16.913], [6.209, 0.44, 16.905], [2.195, 9.466, 16.859], [6.232, 6.452, 16.876], [5.442, 9.458, 17.843], [1.443, 6.464, 17.856], [5.451, 3.442, 17.868], [1.44, 0.449, 17.842], [3.827, 7.466, 18.178], [7.824, 4.471, 18.201], [3.816, 1.441, 18.167], [7.829, 10.468, 18.159], [3.027, 4.493, 19.148], [7.026, 1.464, 19.163], [2.998, 10.472, 19.129], [7.02, 7.491, 19.139], [5.424, 5.465, 19.501], [1.416, 2.447, 19.505], [5.406, 11.45, 19.49], [1.399, 8.456, 19.512], [4.619, 2.477, 20.429], [0.617, 11.488, 20.464], [4.635, 8.466, 20.505], [0.636, 5.499, 20.487], [2.988, 0.463, 20.745], [7.006, 9.491, 20.795], [3.004, 6.508, 20.816], [7.004, 3.514, 20.762], [6.225, 6.531, 21.77], [2.221, 3.504, 21.745], [6.251, 0.408, 21.742], [2.216, 9.48, 21.766], [4.588, 4.587, 22.154], [0.603, 1.547, 22.162], [4.555, 10.535, 22.125], [0.567, 7.554, 22.206]]}}], "notes_on_the_results": {"notes": ["in cell 1 the two interfaces together are rich in the semiconductor's anions, as the search could choose among a face's endings and add atoms; a real contact with fewer to draw on could have another barrier", "the search could add or remove atoms at the chemical potentials given, as if from a reservoir, and the interface energy includes what that gained; had the two crystals been their only source, with pure elements left over, the same cells would give 1.36 J/m², or less if those elements reacted in turn", "the calculated gap is 0.2 to 0.4 eV narrower than the measured one"]}, "run_times": ["structure search with the learned potential PET-MAD, 2 runs (145 to 185 atoms): 606 to 867 s each on 16 vCPUs (AMD EPYC).", "r²SCAN relaxation in our DFT code (185 atoms): 136 s on 60 vCPUs (AMD EPYC).", "r²SCAN single point in our DFT code (185 atoms): 233 s on 60 vCPUs (AMD EPYC)."]}